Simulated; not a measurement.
{"formula": "Cs2CdF4", "space_group": "I4/mmm", "property": "effective masses", "method": {"name": "r²SCAN without spin–orbit coupling or phonons, as the bare bands' conductivity masses, averaged over each edge's carriers at 300 K", "program": "The DFT code and BoltzTraP2 26.3.1", "known_error": "In our tests against HSE06 with spin–orbit coupling, r²SCAN's mean masses were 8% off for the electrons of 12 semiconductors and 13% off for the holes of nine, which were mostly too light."}, "notes": ["A carrier's mass is the harmonic mean over directions.", "The distance to the next band is the least at one k-point, among the states within 0.1 eV of the edge.", "Values are capped at 50 mₑ. A heavier mass is only rough, and the interpolation's noise can make it far too light.", "Coordinates of k are in the reciprocal axes of the conventional cell.", "The remaining notes are on the crystal's structure and ground state.", "The gap of a halide in r²SCAN is typically 25 to 35% too narrow, by our tests."], "values": {"electron_mass_mₑ": 0.5, "electron_masses_by_direction_mₑ": {"in the ab plane": 0.49, "along c": 0.53}, "electron_density_of_states_mass_mₑ": 0.49, "effective_density_of_conduction_states_at_300_K_per_cm3": 8.7e+18, "conduction_bottom_at": "Γ", "distance_to_the_next_conduction_band_eV": 2.18, "hole_mass_mₑ": 2.5, "hole_masses_by_direction_mₑ": {"in the ab plane": 1.7, "along c": "over 50"}, "hole_density_of_states_mass_mₑ": 7.1, "effective_density_of_valence_states_at_300_K_per_cm3": 4.7e+20, "valence_top_at": "zone-boundary point k = (0.5, 0.5, 0.5)", "distance_to_the_next_valence_band_eV": 0.0}, "structure": {"cell": {"a": 4.484, "c": 14.705}, "sites": [["Cs", "4e", 0, 0, 0.353], ["Cd", "2a", 0, 0, 0], ["F", "4c", 0, 0.5, 0], ["F", "4e", 0, 0, 0.1504]], "relaxed_in": "r²SCAN", "starting_structure": "a calculated one, made by putting other elements into a structure from the Materials Project or the Crystallography Open Database and relaxing it with the learned potential PET-OMat"}, "ground_state": {"method": "r²SCAN", "program": "dft", "energy_above_hull_meV_per_atom": 0, "magnetic_order": "none"}, "notes_on_the_results": {"notes": ["Holes, whose edge lies at the zone-boundary point k = (0.5, 0.5, 0.5): 1.68 mₑ in the ab plane and 170 along c, with a harmonic mean of 2.51. Their density-of-states mass, with all bands and valleys, is 7.06 mₑ. At the edge's own wavevector, the next band lies 0.07 eV lower. Among the states within 0.1 eV of the edge, that vertical distance falls to zero."]}, "run_times": {"this_property": ["r²SCAN single point with band energies, 4 runs (7 atoms, 75 k-points): from 6 s (bands at 48 k-points) to 8 s (bands at 219 k-points) on 4 vCPUs (AMD EPYC), summing to 27 s.", "r²SCAN single point with band energies, 3 runs (7 atoms, 75 k-points): from 4 s to 7 s (both of those: bands at 320 k-points) on 16 vCPUs, summing to 17 s.", "BoltzTraP2, band interpolation and Boltzmann transport (7 atoms, 3 bands, 518 irreducible k-points): 18 s on 4 vCPUs (AMD EPYC).", "Together these used 7.5 vCPU-minutes."]}}